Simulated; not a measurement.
{"fragment": "Al(N(CH3)2)3", "formula": "AlC6H18N3", "face": "RuAl(100)", "about": "Part of a network of reactions for the thermal atomic layer deposition of RuAl on itself. The slab was cut from the crystal at rev-vdW-DF2's lattice (a = 2.993 Å), and is 8.8 Å thick, with its lowest 57% of atoms held and Al outermost. In rev-vdW-DF2 it had the lowest surface energy of 8 endings of 5 low-index faces that aren't polar, each in its smallest cell, at chemical potentials midway between those of the film's equilibria with its two neighbouring solids. In rev-vdW-DF2's tests of this slab with Cl, CO and an adatom, a finer k-mesh than the energies' moved an energy of adsorption by up to 0.02 eV (0.9%), a wider cell (where the site was the same) by 0.02 eV (0.9%), and more held layers by 0.02 eV (1.2%), where the percentages are of those energies' mean size.", "method": "Plane-wave PAW DFT. rev-vdW-DF2 made the structures and vibrations, from starts that learned potentials proposed, and r²SCAN+rVV10, optB88-vdW and RPBE are single points on those structures. optB88-vdW is close kin to rev-vdW-DF2, so their agreement shows little, and RPBE has no dispersion, so it binds large fragments too weakly. A star marks what is adsorbed. Each fragment is alone in its cell on a clean face, where a film that grows is crowded and rough. Energies are electronic, with no zero-point energy unless they say so. The slab is Al72Ru54, with its lowest 72 atoms held, in a cell of 1.61 nm² by 27.5 Å, with a dipole correction. Its k-mesh is 2×2 shifted for structures and 3×3 for energies, which are extrapolated from a Gaussian smearing of 0.2 eV. Each energy had a search for lower electronic states. rev-vdW-DF2's also tested for a magnet, and the other methods have spin only where it found one. Free molecules and solids were relaxed in rev-vdW-DF2 too, in cells and meshes of their own, and each method has one cutoff for them and the slab. Atoms count as bonded within 1.22 times the sum of their covalent radii plus 0.1 Å, and hollows of different stacking aren't told apart. Wavenumbers are with the slab held still, so by the reduced mass the stretch of a bond to one of its atoms is too low, by up to about half where that atom is much the lighter.", "search": "The learned potential PET-MAD relaxed 112 starts, which were made by bringing the free molecule down onto the face, and as that could put its centre on the slab, 72 more that were docked. It then tried 96 changes to the lowest. Another learned potential relaxed 144 more starts. DFT relaxed 3 of the proposed structures.", "known_errors": ["Against 9 binding energies of H, O and small molecules on Ru, Rh and Ir, derived from measurements, the mean absolute error was 0.33 eV (29% of the mean size) in rev-vdW-DF2, 0.49 (43%) in r²SCAN+rVV10, 0.33 (29%) in optB88-vdW and 0.29 (25%) in RPBE. In rev-vdW-DF2, all of them were too strong. RPBE's error is mostly that of NH₃ and two alkanes, which it binds too weakly or not at all. In rev-vdW-DF2, 7 differences between them of over 0.2 eV (0.61 on average) were 25% off, and 100% had the right sign. So rev-vdW-DF2 missed our pass mark (0.2 eV and 25%, with differences under 50% off and 85% right in sign). Trends between faces are barely tested. No measured case had a halogen, a precursor or a large ligand, or was on Mo or a compound.", "In all 26 whole reactions that were checked against tabulated enthalpies (of metal halides, carbonyls and RuO₄), all four methods put the way from the gaseous precursor to the film too far uphill, by a mean 1.6 to 1.9 eV a molecule (47% to 57% of the mean size). Their spread doesn't show this error, and how it's shared among the steps is unknown.", "A random 75 early fragments were searched again, about three times as hard and from another seed. In rev-vdW-DF2 that found a state over 0.1 eV lower (3% of a mean formation energy) in 6 of them, by at most 0.8 eV. The larger ones among them had had about 50 to 65 starts on PET-MAD, where later ones have 112."], "adsorption_energy_eV": {"reaction": "Al(N(CH3)2)3(g) → Al(N(CH3)2)3*", "rev-vdW-DF2": -2.96, "r²SCAN+rVV10": -3.12, "optB88-vdW": -3.05, "RPBE": -1.15, "range": "1.97 eV, 77% of their mean size (0.16 eV without RPBE)", "signs": "agree"}, "formation_energy_eV": {"reaction": "Al(solid) + 6 CH4(g) + 3 NH3(g) → Al(N(CH3)2)3* + 7.5 H2(g)", "rev-vdW-DF2": 2.01, "r²SCAN+rVV10": 2.61, "optB88-vdW": 1.57, "RPBE": 5.31, "range": "3.74 eV, 130% of their mean size (1.04 eV without RPBE)", "signs": "agree"}, "desorption": {"about": "Whole, by detailed balance with an ideal gas, assuming that every collision sticks with no barrier, on 15 sites a nm². It may react sooner. The adsorbate's atoms vibrate harmonically on a rigid slab, with imaginary modes and those under 50 cm⁻¹ raised to that, which understates the entropy of what is loosely bound.", "°C": [200, 300, 400], "rev-vdW-DF2_zero_point_change_on_adsorbing_eV": 0.04, "free_energy_of_adsorption_at_10_Pa_eV": {"rev-vdW-DF2": [-1.38, -1.06, -0.74], "r²SCAN+rVV10": [-1.54, -1.22, -0.9], "optB88-vdW": [-1.48, -1.15, -0.84], "RPBE": [0.43, 0.75, 1.07]}, "log10_rate_constant_per_s": {"rev-vdW-DF2": [-10.9, -5.5, -1.8], "r²SCAN+rVV10": [-12.6, -6.9, -3.0], "optB88-vdW": [-11.9, -6.4, -2.5], "RPBE": [8.4, 10.4, 11.7], "range": [21.0, 17.3, 14.7], "range_without_RPBE": [1.7, 1.4, 1.2]}}, "in_rev-vdW-DF2": {"bonded": "Al to 4 Al and 1 Ru; N to 1 Al (×2)", "bonds_to_the_slab_Å": {"Al1–Ru(s)": [2.65], "Al1–Al(s)": [2.7, 2.71, 3.05, 3.08], "N15–Al(s)": [2.01], "N24–Al(s)": [2.02]}, "own_bonds_Å": {"Al1–N6": 1.84, "C2–N6": 1.45, "N6–C7": 1.44, "Al1–N15": 2.01, "C11–N15": 1.48, "N15–C16": 1.47, "Al1–N24": 2.01, "C20–N24": 1.47, "N24–C25": 1.48}, "bader_charge_e": -0.51, "bader_charges_e": {"Al1": 2.2, "C2": 0.35, "N6": -1.37, "C7": 0.35, "C11": 0.3, "N15": -1.48, "C16": 0.31, "C20": 0.31, "N24": -1.48, "C25": 0.3}, "work_function_eV": {"clean": 3.39, "with_it": 3.14}, "d_band_centre_of_the_bonded_atoms_when_clean_eV": -1.23, "largest_move_of_a_slab_atom_Å": 0.51, "wavenumbers_cm-1": "55 63 78 82 111 146 159 165 172 201 211 214 219 236 243 250 266 277 282 282 310 343 361 373 393 433 466 499 503 596 893 900 960 1019 1023 1052 1069 1073 1076 1090 1097 1121 1128 1131 1152 1196 1200 1244 1374 1380 1388 1395 1401 1402 1410 1410 1414 1419 1425 1426 1432 1444 1450 1451 1460 1467 2799 2823 2827 2834 2846 2848 2879 2882 2922 2928 2930 2937 2944 2972 2978 2988 3000 3007", "poses_and_their_eV_above_it_on_the_structures_mesh": [["Al to 4 Al and 1 Ru; N to 1 Al (×2)", 0.0], ["Al to 4 Al and 1 Ru; N to 1 Al (×3)", 0.04]], "structure_Å": "Al1 0.00 0.00 1.90; C2 0.43 0.66 4.60; H3 -0.47 0.02 4.63; H4 1.22 0.15 5.19; H5 0.19 1.60 5.15; N6 0.86 0.92 3.24; C7 2.08 1.68 3.24; H8 1.97 2.65 3.78; H9 2.40 1.92 2.21; H10 2.92 1.14 3.73; C11 1.69 -2.08 2.84; H12 2.08 -3.11 2.71; H13 1.65 -1.86 3.93; H14 2.40 -1.39 2.38; N15 0.35 -1.95 2.24; C16 -0.53 -2.88 2.96; H17 -0.68 -2.57 4.01; H18 -0.09 -3.90 2.97; H19 -1.52 -2.95 2.48; C20 -2.87 -0.61 2.92; H21 -2.86 -1.60 2.45; H22 -2.60 -0.73 3.99; H23 -3.90 -0.22 2.88; N24 -1.95 0.32 2.23; C25 -2.19 1.65 2.82; H26 -2.06 1.63 3.91; H27 -1.49 2.39 2.41; H28 -3.22 1.99 2.60; Ru(s) 0.19 0.16 -0.74; Al(s) 0.21 2.42 0.05; Al(s) 2.44 0.17 0.02; Al(s) -2.10 0.22 0.22; Al(s) 0.26 -2.13 0.23"}, "run_times": ["a search for a fragment's poses with the learned potential PET-MAD (154 atoms): 1,726 s on 16 vCPUs (AMD EPYC).", "relaxations with a learned potential, and not DFT (154 atoms): 28 s on one shared H100.", "rev-vdW-DF2 relaxation of a slab, 4 runs (126 to 154 atoms): 84 to 373 s each on 16 vCPUs (AMD EPYC).", "rev-vdW-DF2 single point on a slab, with a search for lower electronic states, 4 runs (126 to 154 atoms): 52 to 442 s each on 16 vCPUs (AMD EPYC).", "r²SCAN+rVV10 single point on a slab, with a search for lower electronic states, 2 runs (126 to 154 atoms): 325 to 339 s each on 16 vCPUs (AMD EPYC).", "optB88-vdW single point on a slab, with a search for lower electronic states, 2 runs (126 to 154 atoms): 91 to 111 s each on 16 vCPUs (AMD EPYC).", "RPBE single point on a slab, with a search for lower electronic states, 2 runs (126 to 154 atoms): 63 to 91 s each on 16 vCPUs (AMD EPYC).", "rev-vdW-DF2 force constants of an adsorbate by finite differences in the DFT code, 5 runs (154 atoms): 1,116 to 1,349 s each on 16 vCPUs (AMD EPYC)."]}